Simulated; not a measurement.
{"formula": "Sr8GaAl2", "space_group": "C2/m", "property": "Bader charges", "method": {"name": "r²SCAN, with Bader's analysis of the density", "program": "our DFT code", "known_error": "In our tests on over 100 crystals, our DFT code's and VASP's mean charges of an element differed by 0.01 e in the median, and by about 0.3 e at most, in perchlorates, where our DFT code's match a calculation with all the electrons."}, "notes": ["Sites are numbered by element in the order of the structure's list, and are given only where an element's atoms differ by 0.05 e or more.", "A Bader charge is not an oxidation state: in a salt it's usually smaller, and in an alloy it also counts how the atoms share the space.", "Our own script averages the atoms' charges, and gives any maximum of the density on a bond between two like atoms of a non-metal or metalloid to those atoms."], "caution": "Some of these results are doubtful; see the notes after them.", "values": {"mean_charges_e": null}, "structure": {"cell": {"a": 20.214, "b": 5.733, "c": 7.932, "beta": 109.2}, "sites": [["Sr", "4i", 0.0965, 0, 0.4373], ["Sr", "4i", 0.1637, 0, 0.958], ["Sr", "4i", 0.2939, 0, 0.6937], ["Sr", "4i", 0.472, 0, 0.2064], ["Ga", "2a", 0, 0, 0], ["Al", "4i", 0.3191, 0, 0.3002]], "relaxed_in": "r²SCAN", "starting_structure": "a calculated one from the Alexandria database"}, "ground_state": {"method": "r²SCAN", "program": "our DFT code", "energy_above_hull_meV_per_atom": 23, "magnetic_order": "ferromagnetic", "kind_of_order_is_decided_in_this_method": false}, "notes_on_the_results": {"notes": ["A run for this analysis departs from the ground state's: a moment differs by 0.98 μB. So one of the two isn't converged, or they are in different states. For that reason its figures, which follow, don't count as the crystal's values.", "Bader charges, in e, as each element's mean: Sr +1.09, Ga −2.97 and Al −2.86.", "Where an element's atoms differ, their charges by site are: Sr1 +0.99, Sr2 +1.16, Sr3 +1.08 and Sr4 +1.12.", "The atoms' regions have mean volumes, in Å³, of: Sr 27.8, Ga 71.6 and Al 69.9.", "The remaining notes are on the crystal's structure and ground state.", "The magnetic order is undecided, since the lowest states are too close to rank with confidence. DFT often gives a metal weak moments that the real one lacks, so this one's may not be real."]}, "run_times": {"this_property": ["Our DFT code, r²SCAN single point with Bader charges, 2 runs (11 atoms, 240 k-points, spin-polarised): 2.2 to 3.3 min each on 16 vCPUs."]}}